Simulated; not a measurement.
{"formula": "Ag2CrF6", "space_group": "P-1", "property": "lattice thermal conductivity", "of": {"temperature_K": 300}, "method": {"name": "the phonons' Boltzmann equation with three-phonon, four-phonon and isotope scattering but none by electrons or spins, and wave-like tunnelling between branches, on forces from r²SCAN+U", "program": "The DFT code, phono3py 4.13 and FourPhonon 1.3, with our own scripts for the force constants", "known_error": "Our test against measurement left out runs that failed such a check."}, "notes": ["The crystal is taken as perfectly ordered, and any mixing of its elements on one kind of site, as in a solid solution, would usually lower the conductivity, and greatly if their masses differ widely.", "The forces are those of the ferromagnetic state that was calculated, at 0 K. Heat that the spins carry is left out, and so is their scattering of phonons. That scattering would lower the lattice's part, above all where the spins are disordered. In r²SCAN+U the crystal has no gap, or one of under 0.1 eV. Heat that electrons carry, which is most of a good metal's, is left out, and so is their scattering of phonons. In our test, InAs, InSb and black phosphorus, whose calculated gaps are under 0.1 eV, came within 13% of their measured conductivities. Cu, TiC and θ-TaN came within 15% of the lattice's part in published calculations that have that scattering, but W was 4 times as high. Al was about 2 to 3.5 times as high as published even without it. TiN, HfN, TaC and NbC, which were checked for their high values, were 4 to 9 times as high as published lattice parts.", "An element's sites are numbered in the order in which the structure lists them.", "The supercells' electrons are smeared by 0.2 eV, which weakens any anomaly that comes from the Fermi surface.", "Wavevectors q are in the reciprocal axes of the conventional cell.", "The remaining notes are on the crystal's structure and ground state.", "r²SCAN+U can choose the wrong magnetic order, or give one to a crystal that really has none.", "With a U, an order of the d orbitals can distort a crystal far more than it really does."], "caution": "Some of these results are doubtful; see the notes after them.", "structure": {"cell": {"a": 4.797, "b": 4.957, "c": 5.663, "alpha": 108.83, "beta": 105.2, "gamma": 94.33}, "sites": [["Ag", "2i", 0.3634, 0.3655, 0.6413], ["Cr", "1a", 0, 0, 0], ["F", "2i", 0.1062, 0.7606, 0.7243], ["F", "2i", 0.2471, 0.3113, 0.0097], ["F", "2i", 0.2963, 0.9447, 0.2527]], "relaxed_in": "r²SCAN+U (U = 1 eV on Cr)", "starting_structure": "a calculated one, made by putting other elements into a structure from the Materials Project or the Crystallography Open Database and relaxing it with the learned potential PET-OMat"}, "values": {"conductivity_W_per_m_K": null}, "ground_state": {"method": "r²SCAN+U", "program": "dft", "energy_above_hull_meV_per_atom": 19, "magnetic_order": "ferromagnetic", "kind_of_order_is_decided_in_this_method": false}, "notes_on_the_results": {"notes": ["The conductivity isn't settled, since the fitted force constants miss the harmonic forces by 5.7%, where the limit is 5%. That is a failure of the fit, which in a magnet or a metal can come of the electrons changing their state as the atoms move.", "The fitted force constants miss the cubic forces by 26.2%, where the limit is 25%. That is a failure of the fit, which in a magnet or a metal can come of the electrons changing their state as the atoms move. Its phonons' widths are on average 19.2% of their frequencies, counting none as over 100%, where we trust this perturbation theory only up to 8%. Without four-phonon scattering, whose calculated rates are unsure once they are so high, the mean width would be 12.2%. The solution itself came to 0.73 W/(m K), as a mean over directions. That and the figures below may be far off, and count as no values. In our tests, crystals that were too anharmonic mostly came out at 0.4 to 0.9 times their measured conductivities, but CuI at 4 times. The force constants were fitted to the forces in 78 randomly displaced supercells, without the long-range forces of Born charges, which need a gap.", "By direction, the solution came to 0.70 W/(m K) along a, 0.70 along b and 0.68 along c, and its principal values are 0.61, 0.72 and 0.85. The lowest lies 33° from c.", "The heat capacity is 2.68 MJ/(m³ K). In displacements as large as classical thermal motion's, the cubic forces are 23% of the harmonic ones. The strongest bonds set that figure, which says little of a loosely held atom. Over all the modes, most of which carry little heat, the phonons' widths are on average 19.2% of their frequencies, and would be 12.2% without four-phonon scattering. Four-phonon collisions make 33% of the scattering of those that carry the heat.", "Half of the heat is carried by phonons below 53 cm⁻¹, and nine tenths below 343, in a spectrum that reaches 595 and whose widest gap runs from 462 to 526. Half is carried by free paths of over 0.64 nm, in modes that hold 5.0% of the heat capacity. Half is carried by phonons that are faster than 1.6 km/s, and half by those that live longer than 0.40 ps. These medians follow whichever modes still carry the heat, so more scattering can raise them.", "By frequency, in steps of 50 cm⁻¹ from zero, the shares of the heat are 49, 22, 9, 3, 2, 5, 1, 1 and 5%, with 4% above 450. By branch, counted from the lowest at each wavevector, the first 6 carry 23, 19, 11, 5, 6 and 4%, and the other 21 together 33%.", "These are the 8 modes with the largest shares of the heat on this mesh of 1,089 wavevectors, each with its number of equivalent wavevectors, its frequency, speed and lifetime, and their joint share: branch 1 at q = (0, 1/11, 0), ×2, 7 cm⁻¹, 2.7 km/s, 4.6 ps, 1.2%; branch 3 at q = (0, 1/11, 0), ×2, 23 cm⁻¹, 3.5 km/s, 2.7 ps, 1.2%; branch 1 at q = (1/11, 1/11, −1/9), ×2, 6 cm⁻¹, 3.4 km/s, 2.9 ps, 1.1%; branch 2 at q = (0, 0, 1/9), ×2, 13 cm⁻¹, 1.7 km/s, 8.6 ps, 1.0%; branch 1 at q = (−1/11, 1/11, 1/9), ×2, 9 cm⁻¹, 2.8 km/s, 4.0 ps, 0.9%; branch 2 at q = (1/11, 0, −1/9), ×2, 16 cm⁻¹, 2.6 km/s, 3.3 ps, 0.9%; branch 3 at q = (0, 1/11, −1/9), ×2, 24 cm⁻¹, 3.0 km/s, 2.2 ps, 0.8%; branch 3 at q = (1/11, 0, 0), ×2, 23 cm⁻¹, 3.5 km/s, 1.7 ps, 0.8%. The modes nearest Γ also stand for the longer waves that the mesh misses, so their shares, and those of the lowest frequencies, depend on the mesh. The four-phonon rates are sampled at random, so the lifetime and share of a mode that is scattered mostly that way can be far off.", "It would be 26% higher without four-phonon scattering, the same with one isotope of each element, and the same by relaxation times, which treat every collision as resisting the flow. Tunnelling between modes gives 59% of it, or 0.43 W/(m K), which is left out of the shares of the heat above. Our own correction for the longest sound waves, which phono3py's mesh samples poorly, gives 3% of the conductivity. In grains of 100 nm, whose walls scatter every phonon, it is 0.72 W/(m K), or 99% as much. That includes 0.43 W/(m K) of tunnelling, which was calculated again with the walls' scattering added to the modes' widths. Of the heat in those grains, tunnelling aside, half is carried below 55 cm⁻¹ and nine tenths below 367, and the lowest three branches carry 52%. With tunnelling, the conductivity within such a grain is 0.69 W/(m K) along a, 0.69 along b and 0.67 along c. Tunnelling isn't calculated again for the mean values without four-phonon scattering and with one isotope of each element, but is held at 0.43 W/(m K).", "By the fitted force constants, the lowest optical mode at Γ is 50 cm⁻¹, with 60% of its kinetic energy on F (35% on F3 and 19% on F2) and 40% on Ag; and the lowest mode of the waves that double the cell, at q = (1/2, 1/2, 0), is 27 cm⁻¹, with 50% of its kinetic energy on Ag and 50% on F (25% on F1 and 15% on F3). Under 40 cm⁻¹ the fit can be off by tens of cm⁻¹, and can hide a weak instability. A mode can be low because its atoms are heavy, so these shares needn't show which atom is held most loosely.", "At 300 K its phonons are strongly damped. Heat then also shifts their frequencies, which is left out, and can change the value by a third or more.", "A separate calculation of its harmonic spectrum, by frozen waves, found no imaginary mode at its own wavevectors.", "The remaining notes are on the crystal's structure and ground state.", "The crystal's relaxation began in space group P-31m with 9 atoms in the primitive cell, and didn't keep that symmetry.", "The magnetic order is undecided, since the lowest states are too close to rank with confidence.", "The crystal comes out as a metal with its U, which suits insulators: a U favours moments, and an order of charges or orbitals that would open a gap can be missed."]}, "run_times": {"this_property": ["Drawing of randomly displaced supercells: 2 s on 4 vCPUs (Intel Xeon).", "r²SCAN+U single point, 82 runs (spin-polarised): from 91 s (54 atoms, 25 k-points) to 17 min (90 atoms, 18 k-points) on 16 vCPUs, summing to 7.3 h.", "phono3py and FourPhonon, phonon Boltzmann transport with three-phonon scattering and randomly sampled four-phonon processes, after a fit of force constants to given forces (9 atoms, 1,089 three-phonon q-points): 5.3 min on 16 vCPUs (AMD EPYC).", "Together these used 118 vCPU-hours."]}}